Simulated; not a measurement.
{"formula": "TaAgZn2", "space_group": "P4/mmm", "property": "plasma frequency and Fermi velocity", "method": {"name": "r²SCAN", "program": "The DFT code and BoltzTraP2 26.3.1", "known_error": "In our tests on 28 metals, its plasma frequencies missed the measured ones by 13% in the median and were mostly too high, most of all in the magnets Fe and FeSn, at 1.7 and 2.6 times the measured."}, "notes": ["BoltzTraP2 interpolated the bands from 760 irreducible k-points. The sums over the Fermi surface are at 300 K, without spin–orbit coupling. The plasma frequency is Drude's, unscreened. All electrons are taken to have one mean free path λ, which isn't calculated. Correlations that make electrons heavier are left out."], "values": {"plasma_frequency_eV": 5.46, "rms_fermi_velocity_1e5_m_per_s": 7.32, "resistivity_times_mean_free_path_1e-16_ohm_m2": 12.9, "lowest_plasma_frequency_eV": 4.25, "highest_plasma_frequency_eV": 5.97, "resistivity_times_mean_free_path_along_best_axis_1e-16_ohm_m2": 10.8, "resistivity_times_mean_free_path_along_worst_axis_1e-16_ohm_m2": 20.6}, "structure": {"cell": {"a": 2.849, "c": 7.699}, "sites": [["Ta", "1a", 0, 0, 0], ["Ag", "1b", 0, 0, 0.5], ["Zn", "2h", 0.5, 0.5, 0.2551]], "relaxed_in": "r²SCAN", "starting_structure": "a calculated one from the Alexandria database"}, "ground_state": {"method": "r²SCAN", "program": "dft", "energy_above_hull_meV_per_atom": 80, "magnetic_order": "none"}, "notes_on_the_results": {"notes": ["The plasma frequency is 5.97 eV in the ab plane and 4.25 along c, with a root mean square of 5.46. On their own k-mesh, these sums have 0.33 states per eV and atom at the Fermi level.", "The resistivity times λ is 10.8 × 10⁻¹⁶ Ω m² in the ab plane and 20.6 along c, with a harmonic mean of 12.9."]}, "run_times": {"this_property": ["r²SCAN single point with band energies, 5 runs (4 atoms, 726 k-points): from 10 s (bands at 126 k-points) to 18 s (bands at 760 k-points) on 4 vCPUs (AMD EPYC), summing to 65 s.", "BoltzTraP2, band interpolation and Boltzmann transport, 3 runs (4 atoms, 3 bands): from 6 s (126 irreducible k-points) to 11 s (760 irreducible k-points) on 4 vCPUs (Intel Xeon), summing to 26 s.", "Together these used 6.1 vCPU-minutes."]}}